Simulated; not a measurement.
{"formula": "Co2Ge3Te3", "space_group": "R-3", "property": "orbital make-up of the electronic states", "method": {"name": "r²SCAN, with Löwdin's projections of the states", "program": "our DFT code", "known_error": "In our tests on 61 crystals, our DFT code and VASP agreed within 0.05 eV on a centre and 1 point on a share nine times in ten, but another choice of orbitals often changes a share by 10 to 60% of itself, and typically moves a centre by 0.1 eV, or by 0.3 for an early metal's d and 0.7 for a metal's p."}, "notes": ["Our DFT code projects the states on free atoms' orbitals, made orthogonal by Löwdin's method, and our own script averages over energy, so counts and shares are approximate.", "A shell's centre is the mean energy of the middle 80% of its filled states, over all its element's atoms, and its marks are the means around their 10% and 90% points. Its count includes its share of the bonds, so a formally empty shell has one too.", "Energies are from the valence-band top, and states are counted down to −12 eV, or −17 for Ge 4s, Ge 4p, Te 5s and Te 5p. A shell may have gaps between its marks, so its centre is a mean and needn't be a level. Weight in a distant band can pull a mark far out, and the centre too.", "The shares of the highest filled and the lowest empty state are means over any states that are degenerate with them. Those within 0.3 eV can differ, since a flatter band nearby can outweigh that state.", "The rest of the states lies in shells that aren't named, such as most elements' outer s, or in no orbital, as between the atoms. Most metals' empty p shells aren't projected on, so their neighbours' counts and shares take in part of that weight.", "These states are calculated without spin–orbit coupling, which would split Te 5p."], "caution": "The crystal's structure or ground state is in some doubt; see the notes after the results.", "values": {"filled_shells": {"Co 3d": {"electrons_per_atom": 8.0, "centre_eV": -1.73, "lower_mark_eV": -3.5, "upper_mark_eV": -0.9}, "Ge 4s": {"electrons_per_atom": 1.6, "centre_eV": -8.01, "lower_mark_eV": -10.7, "upper_mark_eV": -3.5}, "Ge 4p": {"electrons_per_atom": 2.6, "centre_eV": -3.17, "lower_mark_eV": null, "upper_mark_eV": -0.9}, "Te 5s": {"electrons_per_atom": 1.8, "centre_eV": -11.6, "lower_mark_eV": -13.2, "upper_mark_eV": -6.6}, "Te 5p": {"electrons_per_atom": 4.1, "centre_eV": -3.38, "lower_mark_eV": -7.0, "upper_mark_eV": -0.9}}, "shares_within_0.3_eV_of_the_valence_band_top_percent": {"Te 5p": 40, "Ge 4p": 34, "Co 3d": 17, "Ge 4s": 1, "Te 5s": 1, "the rest": 6}, "shares_within_0.3_eV_of_the_conduction_band_bottom_percent": {"Co 3d": 52, "Te 5p": 18, "Ge 4s": 11, "Ge 4p": 11, "Te 5s": 4, "the rest": 3}, "shares_of_the_highest_filled_state_percent": {"Te 5p": 47, "Ge 4p": 33, "Co 3d": 14, "the rest": 6}, "shares_of_the_lowest_empty_state_percent": {"Co 3d": 56, "Te 5p": 18, "Ge 4s": 11, "Ge 4p": 8, "Te 5s": 4, "the rest": 4}}, "structure": {"cell": {"a": 12.328, "c": 15.104}, "sites": [["Co", "6c", 0, 0, 0.2444], ["Co", "18f", 0.0013, 0.499, 0.2472], ["Ge", "18f", 0.0052, 0.8407, 0.1609], ["Ge", "18f", 0.0509, 0.782, 0.4488], ["Te", "18f", 0.018, 0.1791, 0.3344], ["Te", "18f", 0.0545, 0.601, 0.6014]], "relaxed_in": "r²SCAN", "starting_structure": "a calculated one from the Materials Project"}, "ground_state": {"method": "r²SCAN", "program": "our DFT code", "energy_above_hull_meV_per_atom": 0, "magnetic_order": "none"}, "notes_on_the_results": {"notes": ["Part of Ge 4p lies far down, among the s bands, which pull its lower mark down to −8.8 eV, so that isn't given as a value.", "The remaining notes are on the crystal's structure and ground state.", "Without spin–orbit coupling, a narrow gap in r²SCAN of a compound of Sb, Te, Hg or Tl can be too wide as well as too narrow."]}, "run_times": {"this_property": ["Our DFT code, r²SCAN single point with density of states (32 atoms, 4×4×4 k-mesh, 7×7×7 k-mesh for the density of states): 2.0 min on 16 vCPUs (AMD EPYC)."]}}